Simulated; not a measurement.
{"formula": "PbSiO3", "space_group": "P2/c", "property": "relaxed structure and ground state", "method": {"name": "LAK", "program": "VASP 6.6.1", "in_general": "The crystal is relaxed with density functional theory in VASP, a plane-wave PAW code, using LAK, a meta-GGA functional, with spin. DFT starts from a learned potential's guess (PET-MAD or PET-OMat) where that lies near the starting structure, and from the starting structure too where the guess goes far. A few collinear magnetic orders are tried wherever a moment survives, and the relaxation keeps the starting symmetry unless such an order lowers it. All this is at 0 K, for perfectly ordered crystals, without zero-point energy, spin–orbit coupling, a Hubbard U or long-range dispersion forces. VASP gives the energies, forces and stresses, and our own optimiser moves the atoms and the cell, with the stress corrected for the finite cutoff.", "caveats": ["Spin–orbit coupling, which is left out, may narrow this gap. In our tests on 186 insulators with lead, pooled over methods from PBE and r²SCAN to hybrids and G₀W₀, it took 0.3 eV off the gap in the median, and up to 1.4."]}, "values": {"volume_Å3_per_atom": 15.29, "density_g_per_cm3": 6.15, "formation_energy_eV_per_atom": -2.419, "band_gap_eV": 3.38, "least_direct_gap_eV": 3.43, "magnetic_order": "none"}, "structure": {"cell": {"a": 11.287, "b": 7.121, "c": 13.12, "beta": 119.56}, "sites": [["Pb", "4g", 0.13, 0.4355, 0.1756], ["Pb", "4g", 0.1968, 0.1951, 0.9003], ["Pb", "4g", 0.438, 0.1151, 0.3479], ["Si", "4g", 0.1368, 0.0934, 0.6077], ["Si", "4g", 0.2487, 0.3169, 0.4638], ["Si", "4g", 0.465, 0.3734, 0.8461], ["O", "2a", 0, 0, 0], ["O", "2f", 0.5, 0.7251, 0.25], ["O", "4g", 0.0978, 0.2114, 0.6935], ["O", "4g", 0.1413, 0.451, 0.3589], ["O", "4g", 0.1825, 0.2599, 0.5463], ["O", "4g", 0.2448, 0.0728, 0.1675], ["O", "4g", 0.2831, 0.1305, 0.414], ["O", "4g", 0.3666, 0.4477, 0.2908], ["O", "4g", 0.386, 0.4411, 0.5453], ["O", "4g", 0.4012, 0.2125, 0.8915]], "relaxed_in": "LAK", "starting_structure": "a measured one from the Crystallography Open Database", "before_relaxation": {"space_group": "P2/c", "cell": {"a": 11.23, "b": 7.08, "c": 12.951, "beta": 119.57}, "sites": [["Pb", "4g", 0.1292, 0.4333, 0.1739], ["Pb", "4g", 0.199, 0.1959, 0.9001], ["Pb", "4g", 0.4373, 0.1143, 0.3469], ["Si", "4g", 0.1378, 0.093, 0.6086], ["Si", "4g", 0.2494, 0.3176, 0.4616], ["Si", "4g", 0.4641, 0.3746, 0.8461], ["O", "2a", 0, 0, 0], ["O", "2f", 0.5, 0.7249, 0.25], ["O", "4g", 0.1005, 0.2065, 0.6964], ["O", "4g", 0.1399, 0.4503, 0.3538], ["O", "4g", 0.1842, 0.2542, 0.5424], ["O", "4g", 0.2501, 0.0735, 0.171], ["O", "4g", 0.289, 0.1272, 0.4159], ["O", "4g", 0.3626, 0.4442, 0.2868], ["O", "4g", 0.3838, 0.4403, 0.5419], ["O", "4g", 0.3999, 0.2125, 0.8929]]}}, "measured": ["Measured at an unlisted temperature: a = 11.230 Å, b = 7.080 Å, c = 12.951 Å and β = 119.57° (Boucher and Peacor, Zeitschrift für Kristallographie 126, 98, 1968; COD 9008141). The relaxed volume is 2.4% larger. In the measured cell, the relaxed fractional coordinates put every atom within 0.08 Å of its measured place."], "notes_on_the_results": {"notes": ["Relaxed PbSiO₃: space group P2/c, 60 atoms in the primitive cell, 15.29 Å³ per atom, 6.15 g/cm³", "Neighbours: Pb1 has 6 O at 2.33 to 2.99 Å [2 more O at 3.49 to 3.51 Å]. Pb2 has 5 O (4 at 2.37 to 2.59 and 1 at 2.92 Å) [3 more O at 3.30 to 3.39 Å]. Pb3 has 4 O (2 at 2.31 and 2 at 2.49 Å) [PbO₄, all to one side, with angles of 73 to 153°]. Si1, Si2 and Si3 have 4 O at 1.60 to 1.65 Å [SiO₄ tetrahedron, angles 103 to 116°]. O1 has 2 Si at 1.63 Å (180° apart). O2 and O9 have 2 Si at 1.64 to 1.65 Å (130° apart). O3 has 1 Si at 1.63 Å and 3 Pb (1 at 2.37, 1 at 2.57 and 1 at 2.92 Å). O4 has 1 Si at 1.62 Å and 3 Pb (1 at 2.35, 1 at 2.59 and 1 at 2.87 Å). O5 has 2 Si at 1.64 and 1.65 Å (148° apart) and 1 Pb at 2.99 Å. O6 has 1 Si at 1.60 Å and 2 Pb at 2.31 and 2.91 Å. O7, O8 and O10 have 1 Si at 1.61 to 1.62 Å and 2 Pb at 2.31 to 2.49 Å. The shortest Si–Si distance is 2.98 Å, Pb–Si 3.44 Å and Pb–Pb 3.48 Å.", "Formation energy: −2.419 eV per atom, from fcc Pb (space group Fm-3m), Si (space group Fd-3m) and O₂ molecules.", "Magnetism: no moments survive from a start with parallel spins.", "Band gap (LAK): 3.38 eV, indirect, from a point near k = (0.1, 0.5, −0.53) to the zone-boundary point k = (0, 0.5, 0). At their nearest, the two edges' k-points lie 0.27 Å⁻¹ apart. The least direct gap is 3.43 eV, at the zone-boundary point k = (0, 0.5, 0). Spin–orbit coupling, which is left out, may narrow this gap. In our tests on 186 insulators with lead, pooled over methods from PBE and r²SCAN to hybrids and G₀W₀, it took 0.3 eV off the gap in the median, and up to 1.4. Here k is in the reciprocal axes of the conventional cell."]}, "run_times": {"this_calculation": ["The learned potential PET-MAD, first guess at the structure, which DFT may not use (60 atoms): 14 s on 4 vCPUs (Intel Xeon).", "VASP, LAK single point, 2 runs (60 atoms): 16 min (9 k-points, spin-polarised, light settings) and 21 min (24 k-points) on 16 vCPUs (AMD EPYC).", "The learned potential PET-OMat, finite-difference Hessian to precondition DFT's relaxation (60 atoms): 24 s on 4 vCPUs (AMD EPYC).", "VASP, LAK relaxation (60 atoms, 9 k-points, 5 steps): 37 min on 16 vCPUs (AMD EPYC).", "VASP, LAK single point with band energies (60 atoms, 12 k-points, bands at 111 k-points): 2.8 h on 16 vCPUs (AMD EPYC).", "Together these used 64 vCPU-hours."]}}